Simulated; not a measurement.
{"formula": "Ti2Nb3Si4", "space_group": "P2_1/c", "property": "plasma frequency and Fermi velocity", "method": {"name": "r²SCAN", "program": "The DFT code and BoltzTraP2 26.3.1", "known_error": "In our tests on 28 metals, its plasma frequencies missed the measured ones by 13% in the median and were mostly too high, most of all in the magnets Fe and FeSn, at 1.7 and 2.6 times the measured."}, "notes": ["BoltzTraP2 interpolated the bands from 568 irreducible k-points. The sums over the Fermi surface are at 300 K, without spin–orbit coupling. The plasma frequency is Drude's, unscreened. All electrons are taken to have one mean free path λ, which isn't calculated. Correlations that make electrons heavier are left out."], "structure": {"cell": {"a": 6.748, "b": 6.776, "c": 6.563, "beta": 109.3}, "sites": [["Ti", "4e", 0.3135, 0.172, 0.4393], ["Nb", "2a", 0, 0, 0], ["Nb", "4e", 0.2494, 0.6816, 0.2554], ["Si", "4e", 0.0207, 0.1279, 0.6301], ["Si", "4e", 0.4257, 0.5282, 0.6489]], "relaxed_in": "r²SCAN", "starting_structure": "a calculated one from the Alexandria database"}, "values": {"plasma_frequency_eV": 2.87, "rms_fermi_velocity_1e5_m_per_s": 3.68, "resistivity_times_mean_free_path_1e-16_ohm_m2": 23.2, "lowest_plasma_frequency_eV": 2.7, "highest_plasma_frequency_eV": 3.05, "resistivity_times_mean_free_path_along_best_axis_1e-16_ohm_m2": 20.6, "resistivity_times_mean_free_path_along_worst_axis_1e-16_ohm_m2": 25.9}, "ground_state": {"method": "r²SCAN", "program": "dft", "energy_above_hull_meV_per_atom": 47, "magnetic_order": "none"}, "notes_on_the_results": {"notes": ["The plasma frequency is 3.05 eV along b, 2.85 at 8° from [10−1] and 2.70 at 7° from [101], with a root mean square of 2.87. On their own k-mesh, these sums have 0.37 states per eV and atom at the Fermi level.", "The resistivity times λ is 20.6 × 10⁻¹⁶ Ω m² along b, 23.7 at 3° from [10−1] and 25.9 at 5° from [101], with a harmonic mean of 23.2."]}, "run_times": {"this_property": ["r²SCAN single point with band energies, 5 runs (18 atoms, 150 k-points): from 17 s (bands at 87 k-points) to 40 s (bands at 568 k-points) on 16 vCPUs (AMD EPYC), summing to 2.5 min.", "BoltzTraP2, band interpolation and Boltzmann transport, 3 runs (18 atoms, 7 bands): from 2 s (87 irreducible k-points) to 3 s (568 irreducible k-points) on 4 vCPUs (Intel Xeon), summing to 7 s.", "Together these used 40 vCPU-minutes."]}}